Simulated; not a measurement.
{"step": "the O vacancy + H₂ → 2 H on its cations", "site": "a vacancy of O", "place": "5.4 Å into the amorphous HfO₂ from interface 1, amorphous InGaZn₄O₇ under amorphous HfO₂", "stack": "amorphous HfO₂ on amorphous InGaZn₄O₇", "series": ["the reactions of one O vacancy (at O96, a vacancy of O) in a stack of amorphous HfO₂ on amorphous InGaZn₄O₇, by the reagent", "the step the O vacancy + H₂ → 2 H on its cations, at the O vacancy of amorphous HfO₂ in a stack of amorphous HfO₂ on amorphous InGaZn₄O₇, by its depth at interface 1, amorphous InGaZn₄O₇ under amorphous HfO₂"], "model": "The clean cell has 263 atoms and is 11.0 × 11.0 Å in the plane. It repeats 14 Å of amorphous InGaZn₄O₇ and 12 Å of amorphous HfO₂, with no vacuum. The periodic stack has 14 Å of amorphous InGaZn₄O₇ and 12 Å of amorphous HfO₂, with two abrupt interfaces and no hydrogen. Both glasses were melted and quenched together, with walls to keep their cations from mixing, on the learned potential NEP89, and then annealed on the learned potential PET-MAD, while a restraint kept the layers from polarising along the normal. This one was chosen from 10 that r²SCAN relaxed, by their energies, gaps, built-in fields and odd coordinations. r²SCAN aged it by keeping whichever of 560 local disturbances lowered it, and relaxed its atoms and its period at a fixed area. It is one model of many possible local structures.", "method": "Plane-wave PAW DFT in our DFT code, with waves that fade out about a cutoff of 510 eV and end at 561, the one k-point (¼, ¼, ¼) and 0.01 eV of Gaussian smearing. A model of springs sketched routes for this step, with its possible partners and the sides from which they meet. A learned potential followed those, and proposed 2 routes. The meta-GGA r²SCAN took a single point at each one's top, and relaxed the ends of each, with all atoms free in a fixed lattice. It ran a climbing-image nudged elastic band of five inner images on 2 of them, and the one with about the lowest top is given, with a preference for the named bonds and for low ends. The values in the screened hybrid HSE06, the double range-separated hybrid HISS, r²SCAN+rVV10 and the GGA RPBE are single points on r²SCAN's structures. The periodic images of each stage's fitted dipole are removed by this study's own model of layered dielectrics. Every functional's start, top and end were solved with a search for lower electronic states. This is one step at one site of one model, and another mechanism can be lower. The energies have no vibrations, tunnelling or temperature.", "known_errors": "Against 10 measured activation energies of H₂'s reaction with dangling bonds and of the H's loss, with zero-point terms, HSE06 was 0.35 eV off on average (16% of their size). That missed our marks, but beat predicting no change between like cases. The others' mean misses were: HISS 0.36 eV (17%), r²SCAN 0.39 eV (18%). At the Si and Ge of a channel, its barriers counted from H₂ in the gas were on average 0.33 eV too low (21%), and its energies to free an H atom 0.48 eV too high (18%). Some of the measured barriers count from H₂ dissolved in the oxide, which could move that first error by 0.1 eV (6%) either way. Those are all in Si, SiGe, SiC or SiO₂, and no other material's, passivant's or step's energy was checked. In 162 cases drawn at random, a wider search from another seed found a top over 0.1 eV lower in r²SCAN for 11, by up to 1.05 eV (65% of its barrier). In 124 cases, VASP's r²SCAN barrier on the same structures differed by 0.01 eV on average (0.9%).", "notes": ["In r²SCAN O125 has left its own site at the start, and lies 0.7 Å from the vacancy's. So the vacancy has moved, and the energies that use the start include that move.", "The hybrids' values are single points on r²SCAN's path.", "In HSE06, HISS, r²SCAN, r²SCAN+rVV10 and RPBE the start has two electrons in the stack's own bands, or on atoms further from the site. Its energy then may depend on this thin cell, so no barrier or reaction energy uses it.", "In HSE06, HISS, r²SCAN, r²SCAN+rVV10 and RPBE the top has an electron in the stack's own bands, or on atoms further from the site. Its energy then may depend on this thin cell, so no barrier or reaction energy uses it."], "conventions": "The reaction energy is the end's less the start's. Each is this route's own local minimum, with the reactants or the products side by side, and their lowest form can lie well under it. Atoms keep their numbers in the clean stack, but for added ones and the site's own H, which follow those, and z runs across the layers. Each near atom is given in one periodic image, so a bond may cross the cell's edge. An IAO charge is an atom's charge in our DFT code's intrinsic atomic orbitals.", "bonds_in_r²SCAN": {"broken": ["O82–Hf176", "O125–Hf149", "O125–Hf165", "Hf150–O243", "Hf164–O233", "Hf179–O198", "H264–H265"], "formed": ["Ga9–O241", "O82–Hf152", "O94–Hf178", "O125–Hf154", "O125–Hf156", "Hf149–H265", "Hf176–H264", "Hf176–H265"]}, "paths": {"r²SCAN": {"note": "These energies are of the electronic state that the band followed. With the atoms unmoved, the search for lower states lowered the top by 0.29 eV. Only the start, top and end were searched.", "distance_along_it_angstrom": [0.0, 0.01, 1.47, 2.53, 3.77, 5.21, 6.81], "uncorrected_energy_eV": [0.0, 0.0], "lengths_angstrom": {"Ga9–O241": [2.61, 2.61, 2.6, 2.53, 2.42, 2.25, 2.16], "O82–Hf152": [3.46, 3.46, 3.35, 3.1, 2.58, 2.52, 2.78], "O82–Hf176": [2.37, 2.37, 2.52, 2.72, 3.18, 3.39, 3.35], "O94–Hf178": [2.87, 2.86, 2.91, 2.91, 2.76, 2.56, 2.46], "O125–Hf149": [2.14, 2.14, 2.57, 3.03, 3.4, 3.97, 3.99], "O125–Hf154": [3.85, 3.85, 3.53, 3.3, 3.0, 2.14, 2.11], "O125–Hf156": [3.21, 3.21, 2.43, 2.12, 2.01, 1.97, 1.97], "O125–Hf165": [2.17, 2.17, 2.21, 2.26, 2.47, 3.54, 3.74], "Hf149–H265": [2.81, 2.81, 2.73, 2.18, 1.86, 1.9, 1.89], "Hf150–O243": [2.74, 2.74, 2.97, 3.04, 3.13, 3.17, 3.17], "Hf164–O233": [2.37, 2.37, 2.3, 2.32, 2.41, 2.64, 3.02], "Hf165–H264": [2.44, 2.44, 2.41, 2.06, 1.9, 1.89, 1.93], "Hf176–H264": [3.32, 3.32, 2.53, 2.2, 1.94, 1.93, 1.97], "Hf176–H265": [2.8, 2.8, 2.64, 2.71, 2.65, 2.36, 2.03], "Hf179–O198": [2.64, 2.64, 2.78, 2.94, 3.0, 2.98, 3.08], "H264–H265": [0.74, 0.74, 0.76, 0.98, 1.77, 1.85, 2.08]}}}, "hydrogen's_vibrations_in_r²SCAN": {"moving_atoms_with_all_others_held": ["H264", "H265"], "harmonic_modes_per_cm": {"start": [246, 372, 589, 624, 764, 4335], "top": [154, 680, 826, 1027, 1247, 1475], "end": [557, 687, 850, 1005, 1749, 1826]}, "note": "The top's unstable mode needs atoms that are held here, so it isn't among these, and the top's zero-point term keeps a mode too many.", "zero_point_energy_to_add_eV": {"barrier": {"H": -0.094, "D": -0.067}, "reverse_barrier": {"H": -0.078, "D": -0.055}, "reaction_energy": {"H": -0.016, "D": -0.011}}}, "electrons_in_HSE06": {"gap of amorphous InGaZn₄O₇, eV": 2.47, "start": {"iao_charges": {"H264": 0.04, "H265": 0.0, "Hf165": 1.5, "Hf176": 1.51, "Hf149": 1.59}}, "top": {"iao_charges": {"H264": -0.06, "H265": -0.04, "Hf165": 1.37, "Hf176": 1.45, "Hf149": 1.49}, "hirshfeld_spins": {"Hf149": 0.21, "Hf165": 0.18, "H265": 0.14, "H264": 0.14}}, "end": {"iao_charges": {"H264": -0.31, "H265": -0.32, "Hf165": 1.48, "Hf176": 1.43, "Hf149": 1.51}, "localised orbitals over the valence edge of amorphous InGaZn₄O₇": [{"eV": 0.35, "spin": "both", "filling": 1.0, "largest_shares": {"H265": 0.27, "H264": 0.15, "O185": 0.08, "O187": 0.05}}]}}, "ends_in_r²SCAN": {"start": [{"atom": "H264", "bonds_angstrom": {"H265": 0.744, "Hf165": 2.441}, "bond_angles_degrees": [95.9]}, {"atom": "H265", "bonds_angstrom": {"H264": 0.744}}, {"atom": "Hf165", "bonds_angstrom": {"O119": 1.994, "O112": 2.059, "O227": 2.072, "O114": 2.126, "O125": 2.167, "O82": 2.213, "H264": 2.441}}, {"atom": "Hf176", "bonds_angstrom": {"O234": 1.968, "O199": 1.992, "O125": 2.069, "O80": 2.124, "O185": 2.368, "O82": 2.374}}, {"atom": "Hf149", "bonds_angstrom": {"O219": 1.982, "O187": 1.984, "O135": 2.085, "O114": 2.094, "O125": 2.142, "O262": 2.583}}], "end": [{"atom": "H264", "bonds_angstrom": {"Hf165": 1.926, "Hf176": 1.975}, "bond_angles_degrees": [133.3]}, {"atom": "H265", "bonds_angstrom": {"Hf149": 1.891, "Hf176": 2.029}, "bond_angles_degrees": [163.5]}, {"atom": "Hf165", "bonds_angstrom": {"H264": 1.926, "O119": 1.98, "O112": 2.044, "O227": 2.052, "O114": 2.141, "O82": 2.232, "O75": 2.805}}, {"atom": "Hf176", "bonds_angstrom": {"H264": 1.975, "O234": 1.982, "H265": 2.029, "O199": 2.037, "O125": 2.113, "O185": 2.215, "O80": 2.353}}, {"atom": "Hf149", "bonds_angstrom": {"H265": 1.891, "O187": 1.95, "O219": 2.005, "O114": 2.066, "O135": 2.109, "O262": 2.543}}]}, "near_atoms_in_r²SCAN_angstrom": {"start": {"H265": [-0.22, -0.81, -0.24], "H264": [-0.41, -1.18, 0.38], "Hf165": [-1.22, 0.78, 1.59], "Hf149": [1.73, 1.15, 0.22], "O262": [1.68, -0.9, -1.36], "O125": [-0.33, 1.42, -0.28], "O227": [-0.24, -0.81, 2.48], "O114": [0.78, 1.32, 2.07], "Hf176": [-1.72, 1.0, -1.76], "O234": [-0.61, -0.13, -2.92], "O239": [-1.15, -2.6, -1.7], "O75": [-2.4, -1.85, 1.04], "O187": [3.04, -0.23, 0.78], "O82": [-2.98, 0.81, 0.24], "Hf170": [0.62, -1.98, -2.74], "O113": [-0.08, -3.35, 0.94], "O80": [-3.05, -0.65, -1.89], "O219": [2.82, 2.02, -1.19], "O112": [-1.25, 2.81, 1.93], "O185": [-0.26, 2.56, -2.79], "Hf177": [0.6, -2.62, 2.83], "O119": [-2.38, 0.64, 3.21], "Hf163": [-1.81, -3.54, -0.06], "O135": [2.47, 2.84, 1.18], "Hf159": [-4.1, -1.12, -0.03], "Hf156": [-1.57, 4.27, 0.54], "Hf150": [-2.56, -2.16, -3.2], "Hf169": [0.48, 1.27, -4.45], "O199": [-3.08, 2.08, -2.74], "O214": [0.16, 2.19, 4.42], "O218": [1.58, 4.58, -1.07], "Hf154": [0.01, 4.5, -2.57], "Hf164": [3.48, 3.93, -0.55], "Hf152": [-4.42, 1.02, 3.39], "O241": [-1.44, 1.64, -5.14], "Hf167": [-3.37, 1.09, -4.64], "O94": [-4.2, -3.43, 2.84], "O233": [5.33, 2.74, -1.44], "Hf178": [-4.36, 4.91, 1.77], "O243": [-3.01, -3.39, -5.6], "Hf179": [-4.06, 3.72, 5.02], "Ga9": [-0.73, 1.31, -7.63], "O198": [-4.02, 3.31, 7.63]}, "top, those over 0.1 Å from the start": {"H265": [0.0, 0.0, 0.0], "H264": [-0.92, -0.23, -0.25], "Hf165": [-1.18, 0.88, 1.47], "Hf149": [1.86, 1.09, 0.3], "O125": [-0.87, 2.24, -0.32], "O227": [-0.08, -0.73, 2.38], "O114": [0.77, 1.52, 2.04], "Hf176": [-1.68, 1.12, -1.81], "O234": [-0.53, -0.07, -2.9], "O239": [-1.08, -2.52, -1.62], "O187": [3.12, -0.26, 0.84], "O82": [-3.2, 0.83, 0.43], "O80": [-3.04, -0.55, -1.85], "O219": [2.72, 1.99, -1.26], "O112": [-1.37, 2.92, 2.12], "O185": [-0.24, 2.54, -2.9], "O119": [-2.3, 0.54, 3.14], "O135": [2.68, 2.78, 1.12], "Hf156": [-1.53, 4.09, 0.45], "Hf150": [-2.59, -2.16, -3.02], "Hf152": [-4.32, 1.03, 3.31], "O243": [-3.05, -3.44, -5.74], "Hf179": [-4.05, 3.76, 4.92], "O198": [-4.03, 3.29, 7.82]}, "end, those over 0.1 Å from the start": {"H265": [0.42, 1.41, -0.96], "H264": [-1.14, 0.26, -0.21], "Hf165": [-1.34, 0.74, 1.64], "Hf149": [1.89, 1.12, 0.19], "O262": [1.76, -0.86, -1.4], "O125": [-1.22, 3.23, -1.14], "O227": [-0.26, -0.73, 2.58], "O114": [0.72, 1.3, 1.88], "Hf176": [-1.37, 1.27, -1.9], "O234": [-0.52, -0.09, -3.07], "O239": [-1.05, -2.37, -1.6], "O75": [-2.5, -1.77, 1.17], "O187": [3.03, -0.33, 0.81], "O82": [-3.38, 0.87, 0.75], "O113": [-0.07, -3.19, 0.99], "O80": [-3.02, -0.41, -1.75], "O219": [3.11, 2.05, -1.11], "O112": [-1.25, 2.78, 1.77], "O185": [-0.05, 2.5, -3.17], "Hf177": [0.51, -2.58, 2.89], "O119": [-2.42, 0.66, 3.3], "Hf163": [-1.78, -3.41, -0.02], "Hf159": [-4.16, -1.01, -0.01], "Hf156": [-1.58, 4.34, 0.45], "Hf150": [-2.57, -2.0, -2.95], "Hf169": [0.67, 1.23, -4.6], "O199": [-2.87, 2.08, -3.01], "O214": [0.09, 2.23, 4.33], "Hf154": [-0.07, 4.41, -2.46], "Hf164": [3.37, 4.04, -0.53], "O241": [-1.32, 1.53, -5.47], "Hf167": [-3.25, 1.04, -4.74], "O94": [-4.38, -3.62, 2.76], "O233": [5.78, 2.52, -1.55], "Hf178": [-4.36, 5.13, 1.77], "O243": [-2.97, -3.45, -5.74], "Hf179": [-4.14, 3.74, 4.89], "Ga9": [-0.72, 1.31, -7.53], "O198": [-4.11, 3.3, 7.94]}}, "other_routes_in_r²SCAN": ["Its top lies 0.24 eV over the given one's."], "run_times": ["r²SCAN relaxation in our DFT code (263 atoms): 108 s on 16 vCPUs (AMD EPYC).", "r²SCAN single point with a search for lower states in our DFT code, 6 runs (262 to 264 atoms): 173 to 1,456 s each on 32 vCPUs (AMD EPYC, Intel Xeon).", "sketches of the reaction's routes from a model of springs: 5 s on 2 vCPUs (AMD EPYC).", "searches for saddles and their ends with a learned potential, and not DFT (264 atoms): 24 s on one shared H100.", "r²SCAN single point in our DFT code, 2 runs (264 atoms): 122 to 244 s each on 16 vCPUs (AMD EPYC).", "r²SCAN relaxation of a reaction's end in our DFT code, 5 runs (262 to 264 atoms): 307 to 1,550 s each on 16 vCPUs (AMD EPYC).", "r²SCAN elastic band in our DFT code, 2 runs (264 atoms): 2,085 to 2,763 s each on 32 vCPUs (AMD EPYC).", "HSE06 single point with a search for lower states in our DFT code, 6 runs (262 to 264 atoms): 63 to 173 s each on one H200.", "HISS single point with a search for lower states in our DFT code, 6 runs (262 to 264 atoms): 78 to 238 s each on one H200.", "RPBE single point with a search for lower states in our DFT code, 6 runs (262 to 264 atoms): 125 to 698 s each on 32 vCPUs (AMD EPYC, Intel Xeon).", "r²SCAN+rVV10 single point with a search for lower states in our DFT code, 6 runs (262 to 264 atoms): 131 to 1,058 s each on 32 vCPUs (AMD EPYC, Intel Xeon).", "r²SCAN displacements of hydrogen in our DFT code, 3 runs (264 atoms): 549 to 1,205 s each on 16 vCPUs (AMD EPYC)."]}